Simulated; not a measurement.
{"formula": "YTa7O19", "space_group": "P-6c2", "property": "vacancy", "of": {"defect": "Y vacancy", "charge": 0}, "method": {"name": "r²SCAN supercell, relaxed in a fixed cell", "program": "dft", "known_error": "In 25 pure metals the vacancy's energy was 0.3 eV from the measured one on average and up to 1.1 eV off, and five vacancies other than O's in compounds with a gap were 0.2 to 1.1 eV too low; no alloy or metallic compound was checked, and of magnetic compounds only two oxides, whose O vacancies were 0.3 and 0.9 eV too high."}, "notes": ["Only the neutral defect was calculated, though in a crystal with a gap a charged one may cost less.", "The values leave out spin–orbit coupling.", "The remaining notes are on the crystal's structure and ground state.", "In a wide-gap oxide of Ti, V, Nb, Ta, Mo or W, the gap in r²SCAN is typically 0 to 15% below the measured edge of absorption, by our tests.", "With spin–orbit coupling a gap in r²SCAN is usually too narrow, so it needn't be nearer the real one than the gap without."], "caution": "The crystal's structure or ground state is in some doubt; see the notes after the results.", "structure": {"cell": {"a": 6.211, "c": 19.904}, "sites": [["Y", "2a", 0, 0, 0], ["Ta", "2c", "1/3", "2/3", 0], ["Ta", "12l", 0.0268, 0.3334, 0.1557], ["O", "4g", 0, 0, 0.1312], ["O", "4h", "1/3", "2/3", 0.1663], ["O", "6k", 0.0447, 0.2899, 0.25], ["O", "12l", 0.0965, 0.378, 0.0559], ["O", "12l", 0.4205, 0.087, 0.6533]], "relaxed_in": "r²SCAN", "starting_structure": "a calculated one from the Materials Project"}, "values": {"formation_energy_with_its_atom_put_in_its_element_eV": null, "element_as": null, "change_of_net_moment_muB": null}, "ground_state": {"method": "r²SCAN", "program": "dft", "energy_above_hull_meV_per_atom": 0, "magnetic_order": "none"}, "notes_on_the_results": {"notes": ["Its energy isn't settled. Of the 120 atoms over 5.1 Å away, it moves 1 by more than the 0.5 Å that is allowed. The largest such move is O's 0.60 Å, so the supercell may be too small for it, or the crystal unstable. In a supercell of 162 atoms that repeats every 10.8 Å, the calculation gave 13.66 eV for the vacancy, against hcp Y (space group P6_3/mmc, ferromagnetic in r²SCAN, unlike the real metal; the moments lower that metal by about 40 meV per Y atom). The cell's net moment changed by 1.00 μB. A lone vacancy's energy in this crystal may be very different, so nothing here counts as a value. A learned potential (PET-OMat) gave DFT its first guess. Six further starting structures for DFT had a new bond between two of the vacancy's anions, or one anion moved into the empty site. One of the second kind gave the lowest form.", "The remaining notes are on the crystal's structure and ground state.", "The ground state's band edges weren't searched for again with spin–orbit coupling, so its gap with that may be too wide."]}, "run_times": {"this_property": ["Choice of a supercell: 2 s on 16 vCPUs (AMD EPYC).", "The learned potential PET-OMat, relaxations of a supercell with a vacancy (161 atoms, 1 defect position): 3.5 min on 16 vCPUs (AMD EPYC).", "r²SCAN relaxation in a fixed cell, 15 runs (4 k-points): from 46 s (161 atoms, 7 steps) to 8.9 min (161 atoms, spin-polarised, 19 steps) on 16 vCPUs (Intel Xeon), summing to 53 min.", "r²SCAN single point, 19 runs: from 21 s (54 atoms, 54 k-points) to 15 min (161 atoms, 18 k-points, spin-polarised) on 16 vCPUs (Intel Xeon), summing to 46 min.", "r²SCAN single point (54 atoms, 12 k-points): 16 s on 4 vCPUs (AMD EPYC).", "Together these used 27 vCPU-hours.", "Its runs, timed or not, include those on the perfect crystal, but not any shared ones behind its element's energy."]}}